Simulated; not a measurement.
{"formula": "MgCrP2O7", "space_group": "P-1", "property": "magnetic ground state among collinear orders", "method": {"name": "r²SCAN+U (U = 1 eV on Cr)", "program": "dft", "known_error": "On oxides and halides with a U in our tests, it told rightly whether a magnet has a net moment or is an antiferromagnet in 158 of 184, missed measured ordered moments by 0.3 μB on average, and gave an order to 10 of 11 that really have none. Its competing phases and elements may have used any of our builds. Put on one zero, their energies agreed within 0.13 meV per atom in nine of ten, but about one magnetic run in fifty ended in another state."}, "notes": ["The moments are spins alone, and a site's is that within a sphere whose radius is about 0.4 of its atom's shortest bond.", "In our tests on oxides, the gap in r²SCAN with a U missed measured ones by 0.5 eV on average, and was about as often too wide as too narrow."], "caution": "Some of these results are doubtful; see the notes after them.", "structure": {"cell": {"a": 5.408, "b": 6.433, "c": 7.436, "alpha": 80.86, "beta": 87.14, "gamma": 71.9}, "sites": [["Mg", "2i", 0.1694, 0.3438, 0.3553], ["Cr", "2i", 0.2206, 0.8404, 0.823], ["P", "2i", 0.2765, 0.8005, 0.3805], ["P", "2i", 0.3171, 0.3139, 0.9094], ["O", "2i", 0.1046, 0.6528, 0.4301], ["O", "2i", 0.1174, 0.0436, 0.3239], ["O", "2i", 0.1464, 0.5436, 0.8257], ["O", "2i", 0.2013, 0.1346, 0.891], ["O", "2i", 0.3984, 0.3105, 0.1046], ["O", "2i", 0.411, 0.7251, 0.195], ["O", "2i", 0.4778, 0.7741, 0.5219]], "relaxed_in": "r²SCAN+U (U = 1 eV on Cr)", "starting_structure": "a calculated one from the Alexandria database"}, "values": {"magnetic_order": "ferromagnetic", "kind_of_order_is_decided_in_this_method": false, "net_moment_μB_per_formula_unit": 4.0, "magnetisation_T": 0.38, "site_moments_μB": {"Cr": 3.11}, "list_of_orders": [{"order": "spins opposed in none of the Cr–Cr pairs at 3.86 Å, all at 4.91 Å, all at 5.16 Å and all at 5.29 Å", "energy_meV_per_magnetic_atom": -0.5}, {"order": "spins opposed in none of the Cr–Cr pairs at 3.86 Å, none at 4.91 Å, none at 5.16 Å and all at 5.29 Å", "energy_meV_per_magnetic_atom": -0.4}, {"order": "spins opposed in none of the Cr–Cr pairs at 3.86 Å, all at 4.91 Å, all at 5.16 Å and none at 5.29 Å", "energy_meV_per_magnetic_atom": -0.3}, {"order": "spins opposed in none of the Cr–Cr pairs at 3.86 Å, all at 4.91 Å, none at 5.16 Å and all at 5.29 Å", "energy_meV_per_magnetic_atom": -0.2}, {"order": "parallel spins", "energy_meV_per_magnetic_atom": 0}, {"order": "spins opposed in all of the Cr–Cr pairs at 3.86 Å, none at 4.91 Å, none at 5.16 Å and none at 5.29 Å", "energy_meV_per_magnetic_atom": 0.1}]}, "ground_state": {"method": "r²SCAN+U", "program": "dft", "energy_above_hull_meV_per_atom": 11}, "notes_on_the_results": {"notes": ["By their coarse meshes of k-points, the list's energies can be several meV off.", "The lowest orders that were compared lie within 1 meV per magnetic atom of each other, so in this method the crystal would order only below about 10 K, if at all, unless other pairs of spins couple more strongly.", "The magnetic order is undecided, since the lowest states are too close to rank with confidence. One of them has opposed spins and no net moment, and the values are for another.", "No state is clearly lower than this one, of those found from 16 collinear starts. The list's distances and energies, per Cr, are from rougher runs with fewer k-points, on the structure relaxed from parallel spins. With the full k-points, and relaxed only where that promised a gain, the best other state lies 0.5 meV per Cr lower. That is so slight that parallel spins are shown by convention. The gap depends on the order: in r²SCAN+U and on the same k-points, another state, with opposed spins and no net moment, has a gap that is 0.18 eV wider. In the rougher runs, an opposed order at −0.1 meV per Cr has a gap in r²SCAN+U that is 0.27 eV wider than parallel spins'. The list leaves out further states, from −0.1 up.", "The electrons with a U may settle in several states, and this is the lowest that a search found in this cell."]}}